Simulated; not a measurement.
{"formula": "Nd2CoPtO6", "space_group": "P2_1/c", "property": "orbital make-up of the electronic states", "method": {"name": "r²SCAN+U (U = 2.3 eV on Co), with Löwdin's projections of the states", "program": "our DFT code", "known_error": "In our tests on eleven compounds of Cr to Ni, VASP's U, which acts on other orbitals than our DFT code's, gave the d states 1 to 9 points more of the valence edge, in one made the lowest empty state another band's, and moved the d states' centre up by up to 0.4 eV and the anion's p down by up to 0.6 in the five where those were compared, while another choice of orbitals often changes a share by 10 to 60% of itself."}, "notes": ["Our DFT code projects the states on free atoms' orbitals, made orthogonal by Löwdin's method, and our own script averages over energy, so counts and shares are approximate.", "A shell's centre is the mean energy of the middle 80% of its filled states, over all its element's atoms, and its marks are the means around their 10% and 90% points. Its count includes its share of the bonds, so a formally empty shell has one too.", "What a shell has below the lowest energy that is counted, as in the 2s bands of N, O and F, is left out, so its count can be short.", "Energies are from the valence-band top, and states are counted down to −12 eV. A shell may have gaps between its marks, so its centre is a mean and needn't be a level. Weight in a distant band can pull a mark far out, and the centre too.", "The U lowers the filled states of the shell that it acts on and raises the empty ones, so these figures depend on its size.", "The shares of the highest filled and the lowest empty state are means over any states that are degenerate with them. Those within 0.3 eV can differ, since a flatter band nearby can outweigh that state.", "The rest of the states lies in shells that aren't named, such as most elements' outer s, or in no orbital, as between the atoms. Most metals' empty p shells aren't projected on, so their neighbours' counts and shares take in part of that weight.", "The d shell of Nd is wide enough to take in part of the neighbours' states, so its weight in the filled states can be too high.", "These states are calculated without spin–orbit coupling, which would split Pt 5d.", "The remaining notes are on the crystal's structure and ground state.", "Nd is calculated as trivalent, with its 4f electrons held in the core, so their moment and levels are left out. Its PAW file is pslibrary's, regenerated with an added f projector that was set by agreement with VASP.", "VASP's runs for spin–orbit coupling didn't start from the ground state's filling of the orbitals, and with a U they may have ended in others.", "In our tests on oxides, the gap in r²SCAN with a U missed measured ones by 0.5 eV on average, and was about as often too wide as too narrow.", "The ground state's values with spin–orbit coupling are our DFT code's without it, plus the changes that VASP finds in r²SCAN+U, since our DFT code can't add it with our PAW files that hold 4f electrons in the core.", "r²SCAN+U can choose the wrong magnetic order, or give one to a crystal that really has none."], "caution": "The crystal's structure or ground state is in some doubt; see the notes after the results.", "values": {"filled_shells": {"Nd 5d": {"electrons_per_atom": 1.2, "centre_eV": -3.68, "lower_mark_eV": -6.0, "upper_mark_eV": -1.3}, "Co 3d": {"electrons_per_atom": 7.2, "centre_eV": -2.93, "lower_mark_eV": -5.6, "upper_mark_eV": -0.5}, "Pt 5d": {"electrons_per_atom": 7.7, "centre_eV": -3.77, "lower_mark_eV": -6.3, "upper_mark_eV": -0.4}, "O 2p": {"electrons_per_atom": 4.9, "centre_eV": -3.22, "lower_mark_eV": -6.0, "upper_mark_eV": -0.9}}, "shares_within_0.3_eV_of_the_valence_band_top_percent": {"O 2p": 49, "Pt 5d": 28, "Co 3d": 18, "Nd 5d": 3, "the rest": 2}, "shares_within_0.3_eV_of_the_conduction_band_bottom_percent": {"Pt 5d": 43, "O 2p": 31, "Co 3d": 8, "Nd 5d": 5, "the rest": 13}, "shares_of_the_highest_filled_state_percent": {"O 2p": 51, "Co 3d": 23, "Pt 5d": 23, "Nd 5d": 1, "the rest": 2}, "shares_of_the_lowest_empty_state_percent": {"Pt 5d": 44, "O 2p": 31, "Nd 5d": 6, "Co 3d": 3, "the rest": 16}}, "structure": {"cell": {"a": 5.44, "b": 5.801, "c": 9.505, "beta": 124.87}, "sites": [["Nd", "4e", 0.2695, 0.067, 0.7501], ["Co", "2a", 0, 0, 0], ["Pt", "2d", 0.5, 0, 0.5], ["O", "4e", 0.151, 0.0314, 0.2511], ["O", "4e", 0.2469, 0.6953, 0.0498], ["O", "4e", 0.363, 0.2047, 0.0524]], "relaxed_in": "r²SCAN+U (U = 2.3 eV on Co)", "starting_structure": "a calculated one from the Open Quantum Materials Database"}, "ground_state": {"method": "r²SCAN+U", "program": "our DFT code", "energy_above_hull_meV_per_atom": 0, "magnetic_order_without_4f_moments": "antiferromagnetic"}, "notes_on_the_results": {"notes": ["The remaining notes are on the crystal's structure and ground state.", "The electrons with a U may settle in several states, and this is the lowest that a search found in this cell."]}, "run_times": {"this_property": ["Our DFT code, r²SCAN+U single point with density of states (40 atoms, 45 k-points, 490-point k-mesh for the density of states, spin-polarised): 3.4 min on 16 vCPUs (AMD EPYC)."]}}